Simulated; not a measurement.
{"what": "Modifying a surface, as before an etch: added H, on a rearranged form of bare β-Si₃N₄(0001)", "coverage": "8 H atoms in the cell, which is 5.3 per nm², or 8/3 for each (1×1) cell of the unreconstructed face", "series": "The coverage changes, through 4, 6, 8, 14, 18 and 28 in the cell.", "method": "Plane-wave PAW DFT in our DFT code, with a smooth cutoff centred on 570 eV, a Γ-centred 2×2 mesh, a dipole correction, and Gaussian smearing of 0.02 eV, extrapolated to zero. Slabs and gases were relaxed in r²SCAN+rVV10. RPBE, rev-vdW-DF2 and HSE06 are single points on the r²SCAN+rVV10 structures and lattice, and of those only rev-vdW-DF2 has dispersion. The cell keeps the untreated lattice, so a modified layer can be strained. Energies have no zero-point, thermal or spin–orbit terms, and none is a barrier. Each slab's energy had a search for lower electronic states, spin-polarised ones included (a lighter one in HSE06). Each gas is the lowest of a few shapes, in each functional's own lowest spin, which needn't be the measured ground state.", "starting_surface": "H₁₈N₆₀Si₄₅, over 149.9 Å². The slab was cut from the bulk crystal, with five atomic planes. Its lowest layers are held at the bulk's places, and their cut bonds are capped with H. Its top was annealed with the learned potential PET-MAD-S 1.6, and r²SCAN+rVV10 then chose among several forms. This is the cleaved face, whose threefold Si and twofold N atoms have states in the gap. The crystal's own narrow channels run straight through the slab, to its held back. All that, and any count in its name, describes the surface as it was first made. A further search with nothing added, on learned potentials and then in DFT, found a rearranged form, which is the start here. Its energy against the first, in eV a cell, is -1.51 in r²SCAN+rVV10, -1.93 in RPBE and -1.71 in rev-vdW-DF2. Back bonds broken: 3 Si–N. New ones: 9 Si–N. Pairs of tetrahedra that share an edge, which may be unusually reactive: 9, against 0 at first. Atoms other than H, N, O, S and halogens that lie over 1.2 Å from the first places that they best match: 3 Si (up to 2.2 Å). A real surface needn't have this form.", "search": "Basin hopping with short anneals, on the learned potentials PET-MAD-XS and PET-MAD-S (1.6), which have no spin, tried 7,642 structures, with the added atoms on the surface, in its bonds and beneath it. From the lowest, 200 more were tried on another learned potential. The lowest from a search that began on the surface as it was first made was a start and a candidate too. The lowest structures at a neighbouring coverage (after a further search) were also tried here, first on a learned potential. The surface's own atoms could move, but none was added or lost. A structure didn't count if a molecule had come off (but for a hydride that hydrogen bonds hold), if two like added atoms had bonded, if one lay among the held atoms, or if it stood over 6 Å above the starting top. DFT calculated 21 of them and relaxed 4, with PET-MAD-S choosing the optimiser's steps. The lowest in this cell needn't be the real surface's form, nor one that it can reach.", "known_errors": "This surface's values haven't been checked against measurements. On elemental metals, r²SCAN+rVV10 overbound 14 measured adatoms by a mean 12% of their bonds (0.41 eV), and RPBE erred by 5%. Against nine measured enthalpies of reactions among main-group gases, the bare electronic energies were off by a mean 2% (0.16 eV) in r²SCAN+rVV10, 8% in RPBE, 5% in rev-vdW-DF2 and 2% in HSE06. Against four of tungsten's fluorides, which also lack spin–orbit coupling, r²SCAN+rVV10 overbound by a mean 7% (0.9 eV). Removal energies haven't been checked against measurements, and aren't etch rates. They can jump by several eV between coverages, with how well the hole heals. Of about 1,600 whose remaining atoms another calculation also reached, a fifth were over 10% lower with the rest in its lowest known form. RPBE's removal energies can be far below the others'. In one test each on Si, TiN and HfO₂, relaxing the slabs in RPBE at its own volume raised them by 1, 5 and 19% (up to 0.65 eV), which closed under a fifth of that difference. A second search, twice as hard and from another seed, ended over 0.05 eV a cell above or below the first in 3 of 78 plain overlayers, and in 33 of 76 rebuilt layers. Those 33 differed by a median 3% of the mean reaction energy (0.04 eV), and four by over 10%. On the same structures and one k-point, VASP differed from our DFT code by a mean 0.7% in both 173 reaction energies (0.01 eV) and 100 removal energies (0.03 eV). Lower structures can still have been missed. A rebuilt layer's shift of levels depends on the structure that its search ended in, which all the methods share. In 76 such layers a second search moved it by a mean 22% (0.24 eV) in r²SCAN+rVV10, and by up to 2 eV, with a change of sign. It moved 78 plain overlayers' shifts by a mean 4%, and seven of those by 0.05 to 0.5 eV.", "lowest_structure_in_r²SCAN+rVV10": "Back bonds broken in the cell: 2. Added atoms that lie beneath a neighbour, other than H on N, O or a halogen: 0. Atoms other than H, N, O, S and halogens that lie over 1.2 Å from the starting places that they best match: 1 Si (up to 1.5 Å). New bonds among the surface's own atoms: 1 Si–N.", "reaction_energies_eV (negative is downhill)": [{"reaction": "1/2 H₂(g) → H(surface)", "mean_from_the_starting_surface": {"r²SCAN+rVV10": -1.32, "RPBE": -1.13, "rev-vdW-DF2": -1.2, "HSE06": -1.34}, "methods_on_its_sign": "they agree", "mean_from_6_to_8_in_the_cell": {"r²SCAN+rVV10": -0.98, "RPBE": -0.8, "rev-vdW-DF2": -0.81, "HSE06": -1.03}}, {"reaction": "H(g) → H(surface)", "mean_from_the_starting_surface": {"r²SCAN+rVV10": -3.65, "RPBE": -3.41, "rev-vdW-DF2": -3.63, "HSE06": -3.61}, "methods_on_its_sign": "they agree"}], "taking_off_an_atom": {"about": "The energy to take one atom of the surface into the gas, alone or with ligands from within 5 Å. PET-MAD-S ranked up to 12 unlike atoms that have enough within that reach, mostly with only their own and the nearest others, and DFT relaxed what the easiest of those left behind. That had no further search, so each value is an upper bound on its reaction's energy in this cell. A lone atom was taken from a modified site. Bonds and moves are net changes, since a like atom can drop into the hole. Only these products were tried.", "from_this_surface": [{"leaves_as": "NH₃(g)", "its_unpaired_electrons_in_r²SCAN+rVV10": 0, "energy_eV": {"r²SCAN+rVV10": 4.61, "RPBE": 3.76, "rev-vdW-DF2": 4.14, "HSE06": 4.4}, "methods_on_the_sign": "they agree", "bonds_cut": {"Si–N": 1, "Si–H": 1}, "its_ligands": "It had 2 of its 3 ligands, and took 1 from other atoms.", "atoms_tried": 12, "largest_move_of_the_rest_Å": 0.44}]}, "the_modified_layer": {"about": "All in r²SCAN+rVV10, as means over each group. For the surface's own atoms, two numbers are the values before and after the modification. Bonds are judged by distance. A back bond joins two of the starting surface's atoms, other than H and terminal groups, and counts as broken once it's 25% longer or another atom has gone into it. ICOHP (more negative for a stronger covalent bond, and not a bond energy) and the bond order ICOBI come from our DFT code's own, still provisional projection, and compare only between bonds of the same elements. Bader's charges are left out where their basins are in doubt. Löwdin's depend on the projection, and show only trends.", "added_atoms": [{"atoms": "4 H, bonded to 1 Si", "height_over_those_Å": 1.15, "Bader_charge_e": -0.71, "Löwdin_charge_e": -0.12, "H–Si": {"length_Å": 1.475, "ICOHP_eV": -6.42, "ICOBI": 0.86}}, {"atoms": "4 H, bonded to 1 N", "height_over_those_Å": 0.62, "Bader_charge_e": 0.41, "Löwdin_charge_e": 0.34, "H–N": {"length_Å": 1.011, "ICOHP_eV": -8.85, "ICOBI": 0.86}}], "lowest_and_highest_added_atom_over_the_starting_top_Å": [0.71, 1.39], "mean_distance_to_the_nearest_like_added_atom_Å": {"H": 2.17}, "the_surface's_atoms": [{"atoms": "2 N, bonded to 1 H of the added atoms", "rise_Å": 0.03, "Bader_charge_e": [-2.25, -1.96], "change_of_Löwdin_charge_e": 0.04, "back_bonds_an_atom": {"before": 2.0, "kept": 2.0}, "kept_back_bonds": {"to": "Si", "length_Å": [1.653, 1.759], "ICOHP_eV": [-10.5, -8.15], "ICOBI": [1.222, 0.873]}}, {"atoms": "1 N, bonded to 2 H of the added atoms", "rise_Å": 0.67, "Bader_charge_e": [-2.25, -1.62], "change_of_Löwdin_charge_e": 0.07, "back_bonds_an_atom": {"before": 2.0, "kept": 1.0, "broken": 1.0}, "kept_back_bonds": {"to": "Si", "length_Å": [1.681, 1.676], "ICOHP_eV": [-9.82, -9.1], "ICOBI": [1.058, 0.938]}}, {"atoms": "4 Si, bonded to 1 H of the added atoms", "rise_Å": 0.28, "Bader_charge_e": [3.06, 3.1], "change_of_Löwdin_charge_e": -0.18, "back_bonds_an_atom": {"before": 3.2, "kept": 2.8, "broken": 0.5, "new": {"N": 0.2}}, "kept_back_bonds": {"to": "N", "length_Å": [1.725, 1.758], "ICOHP_eV": [-8.61, -7.61], "ICOBI": [0.936, 0.809]}}], "broken_back_bonds_in_the_cell": 2}, "levels_eV": {"about": "The edges are the highest filled and lowest empty levels on the mesh, from the vacuum over the top face. The whole slab's are often states of its untreated back, so the upper half's take only levels with a third or more of their weight above about the starting slab's middle, and can jump by 1 eV or more as a level crosses that share. They are a thin slab's, which may be surface states, and aren't the bulk's ionisation energy or electron affinity.", "edges": {"r²SCAN+rVV10": {"before": {"whole_slab": [-6.38, -3.11], "upper_half": [-6.38, -3.11]}, "after": {"whole_slab": [-5.51, -1.44], "upper_half": [-5.51, -1.44]}}, "HSE06": {"before": {"whole_slab": [-6.97, -2.82], "upper_half": [-6.97, -2.82]}, "after": {"whole_slab": [-6.1, -1.2], "upper_half": [-6.1, -1.2]}}}, "rise_of_the_vacuum_level_over_the_held_atoms'_potential": {"r²SCAN+rVV10": -1.0, "RPBE": -0.96, "rev-vdW-DF2": -0.99, "HSE06": -1.01}}, "other_structures": {"others_that_r²SCAN+rVV10_relaxed_to_within_0.01_to_0.2_eV_a_cell": 1, "some_with_other_sites_or_bonds (which needn't be the next lowest)": [{"r²SCAN+rVV10_energy_above_this_one_eV_a_cell": 1.19, "added_atoms": "4 H bonded to 1 N; 4 H bonded to 1 Si. Broken bonds of the surface's own: 0."}]}, "structure": {"about": "Relaxed in r²SCAN+rVV10, in Cartesian Å, and without its 60 deepest atoms.", "cell": [[13.158, 0.0, 0.0], [-6.579, 11.395, 0.0], [0.0, 0.0, 27.0]], "added": ["H 3.56 11.13 10.88", "H 9.39 1.15 10.38", "H -3.84 7.49 10.32", "H 2.78 3.68 10.28", "H 0.55 4.81 10.22", "H 7.08 1.29 10.21", "H 8.30 5.67 10.21", "H 7.09 8.61 10.20"], "others": ["N 10.07 0.43 10.16", "N -3.68 8.10 9.53", "N 2.96 4.32 9.52", "Si 1.44 5.17 9.10", "Si -5.17 8.96 9.09", "Si 7.68 5.03 9.02", "Si 6.96 2.16 9.02", "N -0.64 9.28 9.01", "N -0.52 1.71 9.00", "N 6.00 5.44 8.98", "N 8.19 3.33 8.97", "Si 11.23 0.59 8.96", "N 1.78 6.86 8.96", "N -4.78 10.63 8.95", "N 5.26 2.72 8.91", "Si 4.58 4.29 8.86", "Si -2.10 8.18 8.86", "N -1.05 6.83 8.73", "N 5.64 10.62 8.69", "Si 0.46 7.97 8.59", "Si 0.53 0.39 8.57", "N -2.17 3.95 7.83", "N 4.44 7.75 7.78", "N 4.36 0.10 7.73", "Si -1.26 5.48 7.64", "Si 5.36 9.28 7.61", "N 0.41 4.92 7.61", "N 7.01 8.68 7.59", "Si -1.20 2.51 7.58", "Si 2.71 7.43 7.58", "Si 9.24 3.69 7.58", "N 8.56 5.30 7.55", "Si -1.21 10.08 7.54", "Si -3.89 11.16 7.54", "Si 5.39 6.27 7.53", "Si 5.09 1.64 7.53", "N 6.79 1.30 7.53", "N 1.65 8.79 7.51", "N 1.70 1.18 7.49", "N 10.72 1.26 7.46", "N 4.23 5.01 7.35", "N -2.43 8.87 7.33", "N 4.71 10.04 6.15", "N -1.85 6.24 6.15", "N 2.20 11.34 6.13", "N 8.75 2.82 6.13", "Si 1.46 9.78 6.12", "Si 7.76 1.36 6.12", "N -0.26 2.44 6.12", "Si 10.47 0.22 6.11", "Si 1.45 2.17 6.11", "N -0.24 10.07 6.11", "N 6.37 6.23 6.10", "N 2.23 6.55 6.10", "N 4.59 2.43 6.10", "Si 1.21 5.12 6.09", "Si 8.09 6.03 6.09", "N 2.19 3.71 6.08", "N -4.39 10.35 6.07", "Si 7.81 8.91 6.06", "Si -2.67 7.79 6.05", "Si 3.86 4.01 6.04", "N -4.34 7.55 5.99"]}, "run_times": ["r²SCAN+rVV10 relaxation of the starting surface in our DFT code, with other functionals' single points, 2 runs (123 atoms): 472 to 1,099 s each on 16 vCPUs (AMD EPYC, Intel Xeon).", "r²SCAN+rVV10 relaxations of a gas in our DFT code, with other functionals' single points, 3 runs (1 to 4 atoms): 29 to 164 s each on 8 vCPUs (AMD EPYC).", "relaxations with the treatment undone, on the learned potential PET-MAD-S (1.6): 34 s on 16 vCPUs (AMD EPYC).", "HSE06 single points in our DFT code, from r²SCAN+rVV10's states, 2 runs (123 to 131 atoms): 32 to 55 s each on one H100.", "basin hopping on the learned potentials PET-MAD-XS and PET-MAD-S (1.6), 4 runs (131 atoms): 2,264 to 3,690 s each on 16 vCPUs (AMD EPYC, Intel Xeon).", "random changes to structures, with no calculation: 10 s on 4 vCPUs (Intel Xeon).", "relaxations with a learned potential, and not DFT, 2 runs (131 atoms): 1 to 19 s each on one shared H100.", "r²SCAN+rVV10 relaxations of a coverage's candidates in our DFT code, with other functionals' single points (131 atoms): 1,176 s on 16 vCPUs (AMD EPYC).", "r²SCAN+rVV10 relaxations of the surfaces that products leave behind, in our DFT code, with other functionals' single points (127 atoms): 696 s on 16 vCPUs (AMD EPYC)."]}